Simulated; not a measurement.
{"formula": "Pb(OH)I", "space_group": "Pnma", "property": "point defect", "of": {"defect": "F on O's site"}, "method": {"name": "r²SCAN supercell at one k-point, searched from several starting structures in PBEsol, corrected for its size, and set against HSE06's band edges", "program": "VASP 6.6.1, with our DFT code for the band edges and the permittivity, and pydefect 0.10.1 for the correction"}, "notes": ["Charges from +3 to −1 were calculated, in a supercell of 64 atoms whose images lie 11.6 Å apart. There, at one mean-value k-point, away from Γ, VASP relaxed 18 defect structures with PBEsol, and then, with r²SCAN, the best at each charge that the defect held. A relaxation stops, often at its first step in the second functional, once it is predicted to gain under 4 meV more in the first or 8 meV in the second, and that gain is counted. One that runs out of steps may have up to 50 meV left. The size correction (after Kumagai and Oba) uses a static permittivity of 16 to 40 by axis.", "Only the nearest neighbours are listed, so longer bonds may be left out. In such a compound of Pb, HSE06's gap may be too wide as well as too narrow, and the levels' depths err with it. The edges' error also passes into the formation energies of charged states, and of those with a shallow or localised carrier.", "The remaining notes are on the crystal's structure and ground state.", "The gap in r²SCAN is typically 20 to 30% too narrow, by our tests.", "With spin–orbit coupling a gap in r²SCAN is usually too narrow, so it needn't be nearer the real one than the gap without."], "caution": "Some of these results are doubtful; see the notes after them.", "structure": {"cell": {"a": 7.915, "b": 4.233, "c": 10.557}, "sites": [["Pb", "4c", 0.1803, 0.25, 0.0794], ["O", "4c", 0.3858, 0.25, 0.4656], ["H", "4c", 0.3146, 0.25, 0.3911], ["I", "4c", 0.4483, 0.25, 0.8189]], "relaxed_in": "r²SCAN", "starting_structure": "a measured one from the Crystallography Open Database"}, "values": {"host_band_gap_eV": 3.68, "stable_charges": [1, -1], "transition_levels": [{"charges": "+1/-1", "above_valence_band_eV": 2.34, "below_conduction_band_eV": 1.34}], "formation_energy_with_fermi_level_at_valence_band_top_eV": {"+3": 0.29, "+1": -0.18, "-1": 4.5}, "formation_energy_with_fermi_level_in_mid_gap_eV": 1.66, "growth_for_these_energies": {"chemical_potentials_from_elements_at_0_K_eV": {"F": -3.81, "O": -2.12}, "in_equilibrium_with": ["I₂ gas at 1000 K and 1 bar", "solid Pb₂OIF from the Materials Project", "solid Pb₃O₂(OH)I (structure by analogy)"]}}, "ground_state": {"method": "r²SCAN", "program": "our DFT code", "energy_above_hull_meV_per_atom": 0, "magnetic_order": "none"}, "notes_on_the_results": {"notes": ["Aligned by the mean electrostatic potential, HSE06's valence-band top lies 0.34 eV below r²SCAN's, and its conduction-band bottom 0.11 eV above r²SCAN's, whose gap is 3.23 eV with the supercell's settings. These values leave out spin–orbit coupling, which narrows the ground state's gap by 0.61 eV. Unless it is said below, a deep level stays put while those edges move, so its depth changes by that edge's shift.", "The level (+1/−1) takes more than one electron at once (negative U), and there the charge 0 lies 0.63 eV higher with its electron self-trapped (and its self-interaction taken out).", "At a charge of +1, it has 1 H at 0.98 Å, where O had 1 H at 0.97 Å, and lies 0.4 Å off the site, and one H atom has moved 0.7 Å off its site. At a charge of −1, it has 3 Pb at 2.30 to 2.50 Å, 1 H at 2.31 Å and 1 O at 2.71 Å, where O had 1 H at 0.97 Å, 3 Pb at 2.38 to 2.49 Å and 1 O at 2.88 Å, and lies 0.7 Å off the site, and one H atom has moved 1.6 Å off its site.", "At a charge of +3 it or the atoms near it can rearrange, but the best such structure that was found misses being stable by 0.47 eV where it comes nearest: it has 3 Pb at 2.33 to 2.76 Å, where O had 1 H at 0.97 Å and 3 Pb at 2.38 to 2.49 Å (of which 1 H is now 3.29 Å away), and lies 0.5 Å off the site, and one O atom has moved 2.4 Å off its site.", "By these energies the crystal can't form from H₂, I₂ and O₂ at 1000 K and 1 bar (−0.71 eV for H, −1.06 eV for I and −1.10 eV for O), so the growth that needs the least of those gases is taken, whether or not it is the best.", "These further numbers aren't settled. The distortion that traps the electron costs 1.21 eV, so that its light would peak at 1.76 eV.", "With the Fermi level at the valence-band top, the formation energy is 1.07 eV at a charge of +2 and 2.79 eV at 0. By these runs those charges are never stable, and in a larger cell the defect may not keep +2.", "With the Fermi level less than 0.18 eV above the valence-band top its energy is below zero, so it would form until it had pushed the Fermi level back."], "on_the_method": {"known_error": "Twenty donors' levels were 0.15 eV from measured ones on average, but the seven deeper than 0.1 eV were 0.4 off and the worst 1.4; formation energies were 0.5 eV off for Schottky and Frenkel pairs, nearly all in halides, and a like calculation of neutral oxygen vacancies was 0.8 eV off."}}, "run_times": {"this_property": ["Our DFT code, r²SCAN single point, 2 runs (16 atoms): 9 s (36 k-points) and 16 s (120 k-points) on 4 vCPUs (AMD EPYC).", "Our DFT code, HSE06 single point with band energies (16 atoms, 20 k-points, bands at 7 k-points): 76 s on 16 vCPUs (Intel Xeon).", "Our DFT code, r²SCAN single point with band energies (16 atoms, 72 k-points, bands at 4 k-points): 9 s on 4 vCPUs (AMD EPYC).", "Our DFT code, r²SCAN DFPT Γ-point phonons, permittivity and Born charges with their ground state (16 atoms, 36 k-points, further k-points of its own for the field's response): 45 s on 16 vCPUs (AMD EPYC).", "Our DFT code, r²SCAN DFPT Γ-point phonons with their ground state (16 atoms, 120 k-points): 45 s on 16 vCPUs (AMD EPYC).", "pydefect, finite-size charge corrections, 28 runs: 1 to 4 s each on 4 vCPUs (AMD EPYC), summing to 73 s.", "Its runs, timed or not, include those on the perfect crystal, and any on an element, but not those behind its hull of competing phases."]}}